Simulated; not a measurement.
{"formula": "CaLaFeWO6", "space_group": "P1", "property": "electronic permittivity and Born charges", "method": {"name": "HSE06 perturbation theory, with the ions held, on the structure from r²SCAN+U (U = 2.5 eV on Fe and 3 eV on W), in its magnetic order", "program": "dft", "known_error": "In our tests of HSE06 on 15 magnetic insulators, beside four in which it gave no value or didn't finish, the electronic permittivity was typically 6% from the measured one, and no crystal's mean error was much over 10%, except in two compounds of Eu, whose values were 20 and 51% too high, but no tested crystal had a moment on a 4d or 5d metal."}, "notes": ["The indices and the reflectance, at normal incidence, hold well below the gap and above the vibrations, and the polarisability is by Clausius and Mossotti's relation. A single permittivity is a mean over directions, and the single index and the reflectance follow from the mean electronic permittivity. The principal indices are listed lowest first, and the birefringence is their spread.", "Tensors have x along a and y in the plane of a and b, and a Born tensor is that of the atom at its site's listed position, with a row for each direction of the field. An element's sites are numbered in the structure's order.", "The structure's stability wasn't tested in HSE06.", "The values leave out spin–orbit coupling.", "The remaining notes are on the crystal's structure and ground state.", "The gap in r²SCAN+U may be too narrow, but a U on Mo or W can also open a gap in a crystal that is really a metal.", "The magnetic orders were compared without spin–orbit coupling, which is strong on W, and can change which is lowest.", "r²SCAN+U can choose the wrong magnetic order, or give one to a crystal that really has none."], "caution": "Some of these results are doubtful; see the notes after them.", "values": {"electronic_permittivity": 4.82, "refractive_index": 2.2, "principal_refractive_indices": [2.183, 2.193, 2.212], "birefringence": 0.029, "reflectance_below_the_gap": 0.14, "electronic_polarisability_Å3_per_formula_unit": 16.7, "electronic_permittivity_tensor": [[4.81, -0.04, -0.04], [-0.04, 4.85, 0.02], [-0.04, 0.02, 4.8]], "born_charges_e": [{"site": "Ca1", "mean": 2.48, "tensor": [[2.5, -0.11, -0.13], [-0.11, 2.48, 0.1], [0.06, 0.19, 2.46]]}, {"site": "Ca2", "mean": 2.49, "tensor": [[2.5, 0.1, -0.09], [0.1, 2.5, -0.05], [0.09, -0.21, 2.47]]}, {"site": "La1", "mean": 4.31, "tensor": [[4.33, 0.26, -0.28], [0.33, 4.25, 0.03], [0.14, -0.26, 4.36]]}, {"site": "La2", "mean": 4.3, "tensor": [[4.35, -0.26, -0.29], [-0.37, 4.22, 0.09], [0.09, 0.24, 4.35]]}, {"site": "Fe1", "mean": 2.59, "tensor": [[2.81, 0.17, 0.33], [0.6, 2.7, 0.15], [-0.08, 0.03, 2.28]]}, {"site": "Fe2", "mean": 2.61, "tensor": [[2.61, 0.63, 0.44], [0.22, 3.0, 0.22], [0.01, -0.05, 2.23]]}, {"site": "W1", "mean": 6.02, "tensor": [[5.63, -0.24, 0.38], [-0.28, 5.6, -0.16], [0.32, -0.17, 6.82]]}, {"site": "W2", "mean": 5.99, "tensor": [[5.67, 0.08, 0.25], [0.01, 5.48, 0.21], [0.32, 0.14, 6.81]]}, {"site": "O1", "mean": -2.56, "tensor": [[-1.85, 0.05, -0.34], [0.09, -1.88, -0.29], [-0.55, -0.27, -3.95]]}, {"site": "O2", "mean": -2.5, "tensor": [[-2.46, -0.93, 0.3], [-0.92, -3.08, 0.17], [0.31, 0.21, -1.95]]}, {"site": "O3", "mean": -2.49, "tensor": [[-2.94, -1.02, -0.14], [-0.85, -2.58, 0.25], [0.03, 0.29, -1.96]]}, {"site": "O4", "mean": -2.53, "tensor": [[-3.09, 0.82, 0.47], [0.73, -2.5, -0.04], [0.47, 0.07, -2.01]]}, {"site": "O5", "mean": -2.62, "tensor": [[-2.42, 0.85, 0.12], [0.8, -3.37, -0.82], [0.05, -0.75, -2.06]]}, {"site": "O6", "mean": -2.7, "tensor": [[-2.52, -0.16, -0.67], [-0.21, -1.64, 0.12], [-0.71, 0.28, -3.93]]}, {"site": "O7", "mean": -2.6, "tensor": [[-1.91, -0.12, -0.47], [-0.13, -1.96, 0.29], [-0.62, 0.39, -3.94]]}, {"site": "O8", "mean": -2.49, "tensor": [[-2.46, 0.87, 0.5], [0.8, -3.01, -0.24], [0.42, -0.21, -2.0]]}, {"site": "O9", "mean": -2.44, "tensor": [[-2.97, 0.81, 0.01], [0.75, -2.35, -0.41], [-0.01, -0.35, -2.01]]}, {"site": "O10", "mean": -2.58, "tensor": [[-2.93, -1.01, 0.24], [-0.79, -2.79, -0.08], [0.43, -0.02, -2.0]]}, {"site": "O11", "mean": -2.63, "tensor": [[-2.41, -0.89, -0.03], [-0.89, -3.42, 0.64], [-0.07, 0.61, -2.06]]}, {"site": "O12", "mean": -2.67, "tensor": [[-2.46, 0.09, -0.61], [0.11, -1.63, -0.19], [-0.69, -0.18, -3.92]]}]}, "structure": {"cell": {"a": 5.549, "b": 5.737, "c": 7.852, "alpha": 90.44, "beta": 90.44, "gamma": 91.84}, "sites": [["Ca", "1a", 0, 0, 0], ["Ca", "1a", 0.49, 0.3884, 0.4944], ["La", "1a", 0.4642, 0.4913, 0], ["La", "1a", 0.9483, 0.8971, 0.5006], ["Fe", "1a", 0.4726, 0.9445, 0.2471], ["Fe", "1a", 0.9724, 0.4453, 0.7486], ["W", "1a", 0.4714, 0.9479, 0.7497], ["W", "1a", 0.9774, 0.4418, 0.2506], ["O", "1a", 0.075, 0.4695, 0.4825], ["O", "1a", 0.1733, 0.7361, 0.1956], ["O", "1a", 0.1773, 0.746, 0.7977], ["O", "1a", 0.2634, 0.2462, 0.2027], ["O", "1a", 0.2739, 0.2251, 0.8046], ["O", "1a", 0.3798, 0.976, 0.5147], ["O", "1a", 0.5777, 0.9226, 0.9803], ["O", "1a", 0.6605, 0.6621, 0.6915], ["O", "1a", 0.6871, 0.6338, 0.2955], ["O", "1a", 0.7604, 0.1574, 0.6978], ["O", "1a", 0.7728, 0.1528, 0.2983], ["O", "1a", 0.8877, 0.4112, 0.0148]], "relaxed_in": "r²SCAN+U (U = 2.5 eV on Fe and 3 eV on W)", "starting_structure": "a calculated one from the Materials Project"}, "ground_state": {"method": "r²SCAN+U", "program": "dft", "energy_above_hull_meV_per_atom": 51, "magnetic_order": "ferrimagnetic"}, "notes_on_the_results": {"notes": ["Where the gap without exact exchange is narrow or closed, as it is here, HSE06's electronic permittivity can be far off.", "The remaining notes are on the crystal's structure and ground state.", "The lowest calculated mixture of competing phases rests on the fitted energy of Fe, with which that metal's compounds are usually off by 0.1 eV for each of its atoms, and seldom by over 0.3. Alloys and other metal-rich compounds of Fe are left out in r²SCAN+U, and one of them might lower the mixture.", "Its opposed Fe and W moments are equal, as in an antiferromagnet, and it counts as ferrimagnetic only because no symmetry relates their sites."]}, "run_times": {"this_property": ["HSE06 single point (20 atoms, 36 k-points, spin-polarised): 22 min on 16 vCPUs (Intel Xeon).", "HSE06 DFPT permittivity and Born charges with their ground state (20 atoms, 36 k-points, further k-points of its own for the field's response, spin-polarised): 8.5 min on 32 vCPUs (AMD EPYC).", "Together these used 10 vCPU-hours."]}}